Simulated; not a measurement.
{"formula": "LiAgSiF6", "space_group": "P-31c", "property": "orbital make-up of the electronic states", "method": {"name": "r²SCAN, with Löwdin's projections of the states", "program": "our DFT code", "known_error": "In our tests on 61 crystals, our DFT code and VASP agreed within 0.05 eV on a centre and 1 point on a share nine times in ten, but another choice of orbitals often changes a share by 10 to 60% of itself, and typically moves a centre by 0.1 eV, or by 0.3 for an early metal's d and 0.7 for a metal's p."}, "notes": ["Our DFT code projects the states on free atoms' orbitals, made orthogonal by Löwdin's method, and our own script averages over energy, so counts and shares are approximate.", "A shell's centre is the mean energy of the middle 80% of its filled states, over all its element's atoms, and its marks are the means around their 10% and 90% points. Its count includes its share of the bonds, so a formally empty shell has one too.", "What a shell has below the lowest energy that is counted, as in the 2s bands of N, O and F, is left out, so its count can be short.", "Energies are from the valence-band top, and states are counted down to −12 eV. A shell may have gaps between its marks, so its centre is a mean and needn't be a level. Weight in a distant band can pull a mark far out, and the centre too.", "The shares of the highest filled and the lowest empty state are means over any states that are degenerate with them. Those within 0.3 eV can differ, since a flatter band nearby can outweigh that state.", "The remaining notes are on the crystal's structure and ground state.", "r²SCAN puts Cu's and Ag's filled d levels too high, so such a compound's gap is typically 1 to 2 eV too narrow, and can close."], "caution": "Some of these results are doubtful; see the notes after them.", "values": {"filled_shells": {"Ag 4d": {"electrons_per_atom": 10.0, "centre_eV": -0.52, "lower_mark_eV": -1.4, "upper_mark_eV": -0.1}, "Si 3p": {"electrons_per_atom": 0.6, "centre_eV": -6.71, "lower_mark_eV": -6.9, "upper_mark_eV": -5.5}, "F 2p": {"electrons_per_atom": 5.7, "centre_eV": -4.58, "lower_mark_eV": -7.0, "upper_mark_eV": -3.0}}, "shares_within_0.3_eV_of_the_valence_band_top_percent": {"Ag 4d": 89, "F 2p": 10, "the rest": 1}, "shares_within_0.3_eV_of_the_conduction_band_bottom_percent": {"F 2p": 3, "the rest": 97}, "shares_of_the_highest_filled_state_percent": {"Ag 4d": 85, "F 2p": 15, "the rest": 1}, "shares_of_the_lowest_empty_state_percent": {"F 2p": 1, "the rest": 99}}, "structure": {"cell": {"a": 4.971, "c": 10.345}, "sites": [["Li", "2c", "1/3", "2/3", 0.25], ["Ag", "2b", 0, 0, 0], ["Si", "2d", "2/3", "1/3", 0.25], ["F", "12i", 0.0457, 0.3948, 0.6563]], "relaxed_in": "r²SCAN", "starting_structure": "a calculated one from the Alexandria database"}, "ground_state": {"method": "r²SCAN", "program": "our DFT code", "energy_above_hull_meV_per_atom": 8, "magnetic_order": "none"}, "notes_on_the_results": {"notes": ["The rest of the states lies in shells that aren't named, such as most elements' outer s, or in no orbital, as between the atoms. At the conduction-band bottom it is so large that the named shells are a poor description. Most metals' empty p shells aren't projected on, so their neighbours' counts and shares take in part of that weight."]}, "run_times": {"this_property": ["Our DFT code, r²SCAN single point with density of states (18 atoms, 108 k-points, 1,014-point k-mesh for the density of states): 9 s on 16 vCPUs (AMD EPYC)."]}}